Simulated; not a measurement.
{"title": "HF splitting its H–F bond over YF₃ and O, with a second HF as the proton's relay, on fluorinated bixbyite Y₂O₃(111), with 9.3 F per nm²", "sort": "a cation's further halogenation", "process": "chemical etching, by neutral molecules or atoms in a vacuum, with no ions, light or solvent", "equation": "*YF₃ + *O + HF(g) + HF(g) → *YF₃–F + *O–H + HF(g)", "notation": "A star marks an atom that is bound to the rest of the solid, a dot a dangling bond, and (g) one molecule or atom in the gas. A cation is written with every halogen that touches it, shared ones included, and without its other anions, so that isn't its valence.", "surface": "fluorinated bixbyite Y₂O₃(111), with 9.3 F per nm².", "molecules": ["HF, hydrogen fluoride"], "series": [{"series": "A molecule parts over two of the surface's atoms (the etchant: HF; the surface: fluorinated bixbyite Y₂O₃(111), with 9.3 F per nm²; the site: 1; the cation's halogens: F₃; the atoms to which its halves are drawn: Y and O)", "what_changes": "the proton's relay", "here": "HF"}, {"series": "A molecule parts over two of the surface's atoms (the etchant: HF; the proton's relay: HF; the cation's halogens: F₃; the atoms to which its halves are drawn: a cation and O)", "what_changes": "the surface and its site", "here": "fluorinated bixbyite Y₂O₃(111), with 9.3 F per nm²; site 1, Y and O"}], "method": {"slab": "The slab was cut from the bulk crystal, with 3 trilayers, of which the lowest is held. Some of the top layer's O were each exchanged for two F, at places that were sought with the learned potential PET-MAD and ranked in r²SCAN+rVV10. That layer is a disordered oxyfluoride, with one F in six below the plane of its Y, and one in the next trilayer. Its back is bare and relaxed. For this record DFT relaxed all but the 40 held atoms of the slab's 129 (Y₄₈O₆₃F₁₈), in a periodic cell of 14.97 by 14.97 Å at 120° (1.94 nm²) that is 25 Å high. The cell's sides and the held atoms' places were set beforehand, with our DFT code, another plane-wave PAW code.", "dft": "Plane-wave PAW DFT in VASP 6.6.1, with a cutoff of 500 eV, the Γ point alone, Gaussian smearing of 0.01 eV and a dipole correction. Each gas is one molecule in a box, at the same cutoff. The PAW datasets are VASP's F_GW_new, H_GW, O_GW_new and Y_sv, whose projectors are applied in real space on slabs. Structures were converged on r²SCAN+rVV10's own forces, to 0.03 eV/Å unless a doubt says otherwise, by our optimiser, in which a learned potential only chooses the next point. A few later relaxations took BFGS steps instead. Each energy is then a single point from a fresh start, with its total moment held at a whole number. Where a closed shell on a slab had orbitals that polarise easily, or a narrow gap, a start with opposed moments was tried too, and a triplet if that won, if the gap was narrow or, in r²SCAN+rVV10, if one atom had filled and empty levels close together. A molecule with a small gap was tried at other total moments. Other methods began from r²SCAN+rVV10's moments, and on a slab kept an open shell's total. The lowest state is given, and that search can miss a lower one. The values in HSE06-D3(BJ), rev-vdW-DF2 and RPBE are such single points on r²SCAN+rVV10's structures, and not those methods' own minima or saddles. RPBE has no dispersion term, so can put a state that dispersion binds, as it does a large adsorbed molecule, far too high. Short launches in RPBE start each run, seed its spins, and print the charges of r²SCAN+rVV10's orbitals, which they then hold still. Their energies and forces, of which VASP can warn, aren't used. HSE06's exact exchange is on VASP's coarser grid (PRECFOCK = Fast), which by an estimate puts about 1% of such cases off by 0.02 to 0.05 eV, or over 10% of a small value.", "search": "Paths were searched with the potential PET-MAD (PET-MAD-S 1.6, learned from r²SCAN without spin), with D3(BJ) added. From 3 choices of reacting atoms it relaxed 155 poses with the bonds half made, tried to climb from 5 of them to saddles, and drove the bonds from 16 other starts, and found 3 paths, repeats included. 3 of the lowest paths were then tried in DFT. The record gives one that runs downhill from the gas if there is one, and otherwise the lowest, preferring those without side reactions. Each saddle has a negative curvature in DFT, and was followed down on both sides. A lower path, or another reaction altogether, may exist. Any barrier between the gas and the path's start wasn't searched for in DFT. Beside those counts, a second search from 25 new starts, with another learned potential, offered DFT one further path. The lowest product was also sought by a second search, from new starts.", "zero_point_terms": "They are harmonic, from the vibrations of 14 atoms at and around the reacting bonds, with all the others held. DFT's are from central differences of 0.03 Å, which soften the turning of an X–H, so that a free H₂'s or HF's reads up to about 200i cm⁻¹. "}, "known_errors": ["This sort of step hasn't been checked against measurements. Where 17 saddles from the same search were set against experiments, mostly for small molecules on silicon and metals, r²SCAN+rVV10's energy from the gas was off by 0.38 eV on average (70% of their mean size), and too low in 16. These checks, and any counts of repeated searches, are from calculations in our DFT code, another code. The quickest 26 of 28 steps that were searched afresh in both codes had the same sort of outcome, though in one a search found only a part of the path. Their r²SCAN+rVV10 barriers and other energies differed by a mean 0.018 eV (under 2%), and by at most 0.05 eV but for two reaction energies (0.13 and 0.28 eV), whose searches probably found different products. The other 2 weren't compared.", "In a random 44 steps with a whole barrier, a harder search from another seed moved that by a mean 0.04 eV (3%), and lowered no highest saddle by over 0.05 eV, but in two it found only a barrier 0.3 or 0.5 eV (5 or 48%) higher. Of eight with a partial or stray path, it lowered one by 1.05 eV (75% of those barriers' mean). Of 11 with no barrier, it gave a saddle in one. ", "Energies are electronic ones, extrapolated to no smearing, with no zero-point, thermal or entropy terms and no spin–orbit coupling. They hold for this slab and coverage, and the slab's size wasn't varied for this case."], "doubts": ["Some of these results are doubtful; see the notes after them."], "reacting_bonds": {"mechanism_searched": "The molecule's F goes to Y. Its H goes to O. The proton goes by way of a second HF, which takes it and gives up one of its own.", "site_and_mechanism": "over two bonded atoms", "bonds_to_form": ["Y103–F130", "F132–H131", "O88–H133"], "bonds_to_break": ["F130–H131", "F132–H133"], "bonds_free_to_break_or_stay": ["Y103–O88"]}, "outcome": "Two saddles were found on the path. The step's largest rise is from the path's start to the products apart.", "values": [{"quantity": "barrier", "definition": "The energy of saddle 1 less that of the path's start. It's the path's largest rise from a minimum to a later saddle.", "eV": {"r²SCAN+rVV10": 0.88, "HSE06-D3(BJ)": 0.98, "rev-vdW-DF2": 0.97, "RPBE": 1.23}, "agreement": "The slab's 3 methods with dispersion span 0.10 eV, or 11% of r²SCAN+rVV10's value.", "zero_point_term_to_add_eV": {"r²SCAN+rVV10": -0.01}}, {"quantity": "saddle's energy from the gas", "definition": "The energy of saddle 1 less that of the reactants apart. It's negative where the saddle lies below the gas's level.", "eV": {"r²SCAN+rVV10": -0.63, "HSE06-D3(BJ)": -0.36, "rev-vdW-DF2": -0.37, "RPBE": 0.41}, "agreement": "The slab's 3 methods with dispersion agree on the sign, and span 0.27 eV, or 43% of r²SCAN+rVV10's value. RPBE, without dispersion, has the opposite sign to r²SCAN+rVV10.", "zero_point_term_to_add_eV": {"r²SCAN+rVV10": 0.16}}, {"quantity": "reverse barrier", "definition": "The energy of saddle 1 less that of the path's end. It's the largest such rise on the way back from the path's end.", "eV": {"r²SCAN+rVV10": 0.6, "HSE06-D3(BJ)": 0.58, "rev-vdW-DF2": 0.5, "RPBE": 0.34}, "agreement": "The slab's 3 methods with dispersion span 0.10 eV, or 17% of r²SCAN+rVV10's value.", "zero_point_term_to_add_eV": {"r²SCAN+rVV10": -0.03}}, {"quantity": "largest rise", "definition": "Each method's own largest rise from one state to a later one, between the reactants and the products, among the states that it calculated. In r²SCAN+rVV10 it's from the path's start to the products apart. In r²SCAN+rVV10 its surface after the step lies 1.44 eV above the lowest product found, so a better way to the gas may need up to that much less.", "eV": {"r²SCAN+rVV10": 1.46, "HSE06-D3(BJ)": 1.47, "rev-vdW-DF2": 1.51, "RPBE": 1.56}, "agreement": "The slab's 3 methods with dispersion span 0.05 eV, or 3% of r²SCAN+rVV10's value.", "zero_point_term_to_add_eV": {"r²SCAN+rVV10": -0.08}}, {"quantity": "adsorption energy", "definition": "The energy of the path's start less that of the reactants apart. It's negative where the gas binds, before it reacts. Only places near the reacting sites were searched.", "eV": {"r²SCAN+rVV10": -1.52, "HSE06-D3(BJ)": -1.34, "rev-vdW-DF2": -1.34, "RPBE": -0.82}, "agreement": "The slab's 3 methods with dispersion agree on the sign, and span 0.18 eV, or 12% of r²SCAN+rVV10's value. RPBE, without dispersion, has the same sign as r²SCAN+rVV10.", "zero_point_term_to_add_eV": {"r²SCAN+rVV10": 0.17}}, {"quantity": "reaction energy", "definition": "The energy of the products apart less that of the reactants apart. It's negative where the step releases energy. The surface after was relaxed from this path's end, and may not be in its lowest form.", "eV": {"r²SCAN+rVV10": -0.05, "HSE06-D3(BJ)": 0.13, "rev-vdW-DF2": 0.17, "RPBE": 0.74}, "agreement": "The slab's 3 methods with dispersion disagree on the sign, and span 0.22 eV. RPBE, without dispersion, has the opposite sign to r²SCAN+rVV10.", "zero_point_term_to_add_eV": {"r²SCAN+rVV10": 0.09}}, {"quantity": "reaction energy to the lowest product found", "definition": "The same equation's energy, to the lowest product found, which was built from another halogen's product of this step, and relaxed by DFT. No path to that product was calculated. This case's series take this value. In it O88 is bonded to Y106, Y99, Y68 and Y103; Y103 is bonded to F130, O85, O88, F123, F115, O83 and F118; O119 is bonded to H133, Y105, Y100 and Y98; F130 is bonded to Y103; H133 is bonded to O119.", "eV": {"r²SCAN+rVV10": -1.49, "HSE06-D3(BJ)": -1.39, "rev-vdW-DF2": -1.29, "RPBE": -0.91}, "agreement": "The slab's 3 methods with dispersion agree on the sign, and span 0.20 eV, or 13% of r²SCAN+rVV10's value. RPBE, without dispersion, has the same sign as r²SCAN+rVV10."}, {"quantity": "reaction energy before anything leaves", "definition": "The energy of the path's end less that of the reactants apart.", "eV": {"r²SCAN+rVV10": -1.23, "HSE06-D3(BJ)": -0.94, "rev-vdW-DF2": -0.86, "RPBE": 0.07}, "agreement": "The slab's 3 methods with dispersion agree on the sign, and span 0.37 eV, or 30% of r²SCAN+rVV10's value. RPBE, without dispersion, has the opposite sign to r²SCAN+rVV10.", "zero_point_term_to_add_eV": {"r²SCAN+rVV10": 0.19}}, {"quantity": "desorption energy of what leaves", "definition": "The energy of the products apart less that of the path's end. It includes the surface's relaxation afterwards, and no barrier to it was searched for. In r²SCAN+rVV10 its surface after the step lies 1.44 eV above the lowest product found, so a better way to the gas may need up to that much less.", "eV": {"r²SCAN+rVV10": 1.18, "HSE06-D3(BJ)": 1.07, "rev-vdW-DF2": 1.04, "RPBE": 0.67}, "agreement": "The slab's 3 methods with dispersion agree on the sign, and span 0.14 eV, or 12% of r²SCAN+rVV10's value. RPBE, without dispersion, has the same sign as r²SCAN+rVV10.", "zero_point_term_to_add_eV": {"r²SCAN+rVV10": -0.1}}], "rate_constants": {"about": "log₁₀ of rates in s⁻¹ over one saddle at one site, by harmonic transition-state theory. Each takes its method's energies, and r²SCAN+rVV10's quantum vibrations of the atoms that the zero-point terms cover, with those under 50 cm⁻¹ raised to that. The spread is that of the methods with dispersion. It isn't the whole error, since tunnelling, other paths, anharmonic motion and the other atoms' entropy are left out. None is given where a barrier is too low for the theory, or from a molecule that the method binds by under 3kT. They haven't been checked against measurements, and aren't rates of growth or etching.", "tables": [{"of": "From the path's start over saddle 1. The molecule can desorb instead, so this doesn't rank gases by how readily they react. The products lie above this saddle, so the whole step can be far slower.", "rates": [{"celsius": 25, "log10_per_second": {"r²SCAN+rVV10": -2.2, "HSE06-D3(BJ)": -3.8, "rev-vdW-DF2": -3.6, "RPBE": -8.0}, "spread_in_decades": 1.6}, {"celsius": 250, "log10_per_second": {"r²SCAN+rVV10": 4.4, "HSE06-D3(BJ)": 3.5, "rev-vdW-DF2": 3.6, "RPBE": 1.1}, "spread_in_decades": 0.9}, {"celsius": 600, "log10_per_second": {"r²SCAN+rVV10": 8.0, "HSE06-D3(BJ)": 7.4, "rev-vdW-DF2": 7.5, "RPBE": 6.0}, "spread_in_decades": 0.6}]}, {"of": "Backwards from the path's end over saddle 1. The molecule can desorb instead, so this doesn't rank gases by how readily they react.", "rates": [{"celsius": 25, "log10_per_second": {"r²SCAN+rVV10": 3.3, "HSE06-D3(BJ)": 3.7, "rev-vdW-DF2": 5.0, "RPBE": 7.8}, "spread_in_decades": 1.7}, {"celsius": 250, "log10_per_second": {"r²SCAN+rVV10": 7.7, "HSE06-D3(BJ)": 7.9, "rev-vdW-DF2": 8.7, "RPBE": 10.2}, "spread_in_decades": 1.0}, {"celsius": 600, "log10_per_second": {"r²SCAN+rVV10": 10.1, "HSE06-D3(BJ)": 10.3, "rev-vdW-DF2": 10.7, "RPBE": 11.6}, "spread_in_decades": 0.6}]}]}, "states": {"about": "All of these are r²SCAN+rVV10's, unless a key names another method. An atom's number is its place in the cell, and a bonded neighbour is any atom within about 1.3 times the sum of the covalent radii, which at a saddle can be a mere contact. Energies count from the surface before the step, with any arriving gas far away. An imaginary wavenumber is from DFT's curvature along a direction that the optimiser's model gave, so its size is roughly a lower limit. Stiff vibrations are the harmonic ones above 1300 cm⁻¹, of the atoms around the reacting bonds alone. A slab's gap and edges are those of the whole thin slab at its k-points, surface states and underside included, so they aren't the material's own. Where a molecule has no bound empty level, its LUMO is a state of its box. The dipole is the whole cell's, and is positive where its positive end is on top. Bader's charges are from VASP's smooth valence density, in basins that critic2 found, and in tests lay up to 0.23 e from those of our DFT code (about 6% of Si's, and 10% of H's). ", "in_order": [{"state": "the surface before the step", "is": "a minimum", "lengths_Å": {"Y103–O88": 2.2}, "bonded_neighbours_Å": {"O88": "Y103 2.20, Y68 2.29, Y106 2.31, Y99 2.32", "Y103": "O85 2.18, O88 2.20, O83 2.25, F123 2.30, F115 2.30, F118 2.41"}, "bader_charges_e": {"O88": -1.45, "Y103": 2.29}, "gap_eV": {"r²SCAN+rVV10": 3.57, "HSE06-D3(BJ)": 4.44}, "band_edges_from_the_vacuum_eV": {"r²SCAN+rVV10": {"highest_filled": -5.62, "lowest_empty": -2.05}, "HSE06-D3(BJ)": {"highest_filled": -6.3, "lowest_empty": -1.87}}, "dipole_e_Å": 0.09}, {"state": "the first arriving gas", "is": "a molecule of HF", "lengths_Å": {"F130–H131": 0.92}, "stiff_vibrations_per_cm": [4055], "bonded_neighbours_Å": {"F130": "H131 0.92", "H131": "F130 0.92"}, "bader_charges_e": {"F130": -0.77, "H131": 0.77}, "homo_lumo_gap_eV": {"r²SCAN+rVV10": 9.72, "HSE06-D3(BJ)": 10.73}}, {"state": "the second arriving gas", "is": "a molecule of HF", "lengths_Å": {"F132–H133": 0.92}, "stiff_vibrations_per_cm": [4055], "bonded_neighbours_Å": {"F132": "H133 0.92", "H133": "F132 0.92"}, "bader_charges_e": {"F132": -0.77, "H133": 0.77}, "homo_lumo_gap_eV": {"r²SCAN+rVV10": 9.72, "HSE06-D3(BJ)": 10.73}}, {"state": "the path's start", "is": "a minimum", "energy_eV": -1.52, "lengths_Å": {"Y103–F130": 2.36, "F132–H131": 1.44, "O88–H133": 3.42, "F130–H131": 0.98, "F132–H133": 1.0, "Y103–O88": 2.24}, "stiff_vibrations_per_cm": [2544, 2997], "bonded_neighbours_Å": {"O88": "Y103 2.24, Y68 2.27, Y106 2.30, Y99 2.32", "Y103": "O85 2.20, O88 2.24, O83 2.27, F115 2.35, F130 2.36, F123 2.37, F118 2.43", "F130": "H131 0.98, Y103 2.36", "H131": "F130 0.98", "F132": "H133 1.00", "H133": "F132 1.00"}, "bader_charges_e": {"O88": -1.45, "Y103": 2.3, "F130": -0.8, "H131": 0.79, "F132": -0.78, "H133": 0.77, "sum over the atoms from the gas": -0.03}, "gap_eV": {"r²SCAN+rVV10": 3.58, "HSE06-D3(BJ)": 4.46}, "dipole_e_Å": -0.17, "other_bonds_since_the_reactants": "Y107–F125 parted"}, {"state": "saddle 1", "is": "a saddle", "energy_eV": -0.63, "lengths_Å": {"Y103–F130": 2.42, "F132–H131": 1.61, "O88–H133": 1.89, "F130–H131": 0.95, "F132–H133": 0.96, "Y103–O88": 2.28}, "angles_deg": {"H131–F130–Y103": 97, "O88–Y103–F130": 111, "F130–H131–F132": 153, "H133–F132–H131": 107, "F132–H133–O88": 166, "Y103–O88–H133": 77}, "stiff_vibrations_per_cm": [3155, 3489], "bonded_neighbours_Å": {"O88": "Y103 2.28, Y99 2.30, Y106 2.30, Y68 2.56", "Y103": "O85 2.17, O83 2.24, O88 2.28, F123 2.36, F118 2.37, F115 2.38, F130 2.42", "F130": "H131 0.95, Y103 2.42", "H131": "F130 0.95", "F132": "H133 0.96", "H133": "F132 0.96"}, "bader_charges_e": {"O88": -1.45, "Y103": 2.29, "F130": -0.8, "H131": 0.8, "F132": -0.8, "H133": 0.76}, "gap_eV": {"r²SCAN+rVV10": 3.57, "HSE06-D3(BJ)": 4.44}, "dipole_e_Å": 0.02}, {"state": "intermediate 1", "is": "a minimum", "energy_eV": -1.17, "lengths_Å": {"Y103–F130": 2.25, "F132–H131": 1.12, "O88–H133": 0.98, "F130–H131": 1.18, "F132–H133": 2.5, "Y103–O88": 2.41}, "other_bonds_since_the_reactants": "Y106–F132 formed"}, {"state": "saddle 2", "is": "a saddle", "energy_eV": -0.98, "lengths_Å": {"Y103–F130": 2.33, "F132–H131": 1.32, "O88–H133": 1.01, "F130–H131": 1.03, "F132–H133": 1.47, "Y103–O88": 2.42}, "angles_deg": {"H131–F130–Y103": 90, "O88–Y103–F130": 101, "F130–H131–F132": 161, "H133–F132–H131": 106, "F132–H133–O88": 172, "Y103–O88–H133": 73}, "stiff_vibrations_per_cm": [1413, 2180, 2819], "bonded_neighbours_Å": {"O88": "H133 1.01, Y99 2.41, Y103 2.42, Y106 2.46, Y68 2.49", "Y103": "O85 2.17, O83 2.27, O88 2.42, F118 2.28, F123 2.33, F130 2.33, F115 2.40", "F130": "H131 1.03, Y103 2.33", "H131": "F130 1.03", "F132": "Y99 2.70", "H133": "O88 1.01"}, "bader_charges_e": {"O88": -1.46, "Y103": 2.31, "F130": -0.8, "H131": 0.76, "F132": -0.79, "H133": 0.66}, "gap_eV": {"r²SCAN+rVV10": 3.58, "HSE06-D3(BJ)": 4.45}, "dipole_e_Å": -0.25, "other_bonds_since_the_reactants": "Y99–F132 formed, and Y99–F123 parted"}, {"state": "the path's end", "is": "a minimum", "energy_eV": -1.23, "lengths_Å": {"Y103–F130": 2.36, "F132–H131": 1.04, "O88–H133": 0.99, "F130–H131": 1.28, "F132–H133": 2.54, "Y103–O88": 2.41}, "stiff_vibrations_per_cm": [2071, 3199], "bonded_neighbours_Å": {"O88": "H133 0.99, Y103 2.41, Y99 2.42, Y106 2.50, Y68 2.55", "Y103": "O85 2.17, O83 2.30, O88 2.41, F118 2.27, F123 2.30, F130 2.36, F115 2.41", "F130": "Y103 2.36", "H131": "F132 1.04", "F132": "H131 1.04, Y99 2.33", "H133": "O88 0.99"}, "bader_charges_e": {"O88": -1.45, "Y103": 2.31, "F130": -0.79, "H131": 0.76, "F132": -0.8, "H133": 0.65}, "gap_eV": {"r²SCAN+rVV10": 3.58, "HSE06-D3(BJ)": 4.45}, "dipole_e_Å": -0.2, "other_bonds_since_the_reactants": "Y99–F132 formed, and Y99–F123 parted"}, {"state": "the surface after the step", "is": "a minimum", "lengths_Å": {"Y103–F130": 2.35, "O88–H133": 1.06, "Y103–O88": 2.45}, "stiff_vibrations_per_cm": [1537, 2112], "bonded_neighbours_Å": {"O88": "H133 1.06, Y68 2.37, Y99 2.40, Y103 2.45, Y106 2.45", "Y103": "O85 2.17, O83 2.33, O88 2.45, F118 2.29, F123 2.31, F130 2.35, F115 2.40", "F130": "Y103 2.35", "H133": "O88 1.06"}, "bader_charges_e": {"O88": -1.47, "Y103": 2.31, "F130": -0.79, "H133": 0.66}, "gap_eV": {"r²SCAN+rVV10": 3.58, "HSE06-D3(BJ)": 4.45}, "band_edges_from_the_vacuum_eV": {"r²SCAN+rVV10": {"highest_filled": -5.79, "lowest_empty": -2.21}, "HSE06-D3(BJ)": {"highest_filled": -6.48, "lowest_empty": -2.03}}, "dipole_e_Å": -0.09, "other_bonds_since_the_reactants": "Y99–F123 parted"}, {"state": "the leaving gas", "is": "a molecule of HF", "lengths_Å": {"F132–H131": 0.92}, "stiff_vibrations_per_cm": [4053], "bonded_neighbours_Å": {"H131": "F132 0.92", "F132": "H131 0.92"}, "bader_charges_e": {"H131": 0.76, "F132": -0.76}, "homo_lumo_gap_eV": {"r²SCAN+rVV10": 9.72, "HSE06-D3(BJ)": 10.73}}]}, "structures": {"about": "Positions in Å of the reacting groups and the atoms that hold them, with the vacuum along +z. The minima and saddles are r²SCAN+rVV10's. The slab is periodic in its plane, so two bonded atoms may be printed a cell apart.", "the path's start": "Y68 9.13 1.18 10.14; O83 12.92 0.99 12.17; O85 11.25 -1.95 12.34; O88 9.48 0.95 12.38; Y99 7.48 -0.03 13.02; Y103 11.26 0.00 13.35; Y106 9.34 3.13 13.11; F115 11.30 2.23 14.10; F118 13.31 -1.13 13.99; F123 9.35 -1.15 14.16; F130 11.31 -0.03 15.71; H131 10.48 0.36 16.08; F132 9.25 0.98 16.47; H133 8.72 1.30 15.69", "saddle 1": "Y68 9.12 1.19 10.17; O83 12.92 0.98 12.15; O85 11.28 -1.92 12.29; O88 9.37 0.95 12.70; Y99 7.29 0.02 12.97; Y103 11.33 -0.03 13.37; Y106 9.27 3.20 13.15; F115 11.37 2.24 14.08; F118 13.33 -1.14 13.99; F123 9.58 -1.33 14.28; F130 11.55 0.00 15.77; H131 10.71 0.40 15.97; F132 9.33 1.10 15.54; H133 9.22 0.95 14.59", "saddle 2": "Y68 9.11 1.18 10.15; O83 12.95 0.95 12.20; O85 11.37 -1.89 12.25; O88 9.42 0.88 12.61; Y99 7.20 0.04 13.05; Y103 11.43 -0.11 13.51; Y106 9.26 3.28 13.16; F115 11.29 2.23 14.00; F118 13.37 -1.17 14.07; F123 9.92 -1.67 14.35; F130 11.10 0.18 15.80; H131 10.09 0.33 15.63; F132 8.95 0.61 15.02; H133 9.29 0.83 13.61", "the path's end": "Y68 9.10 1.18 10.14; O83 12.95 0.94 12.19; O85 11.35 -1.85 12.25; O88 9.38 0.84 12.65; Y99 7.15 0.01 13.05; Y103 11.41 -0.10 13.54; Y106 9.28 3.29 13.17; F115 11.39 2.27 13.97; F118 13.34 -1.14 14.11; F123 10.12 -1.77 14.47; F130 9.88 0.68 15.16; H131 8.79 0.03 15.34; F132 7.83 -0.38 15.24; H133 9.36 0.88 13.64"}, "notes_on_the_results": {"doubts": ["The ending has many forms. This is the lowest that a search found in this cell, and an adsorbate may bring about a lower one. The slab's highest filled level lies in its lower half, about 0.6 eV inside the upper half's gap. The slab's lowest empty level lies in its lower half, about 0.6 eV inside the upper half's gap."]}, "run_times": ["search for the step's paths with the learned potential PET-MAD and D3(BJ) (133 atoms): 4,572 s on 16 vCPUs (AMD EPYC).", "starts for a second search with the learned potential PET-MAD and D3(BJ) (133 atoms): 467 s on 8 vCPUs (AMD EPYC).", "searches for saddles and their ends with a learned potential, and not DFT (133 atoms): 145 s on one shared H100.", "single points on a second search's paths with the learned potential PET-MAD and D3(BJ) (133 atoms): 90 s on 4 vCPUs (Intel Xeon).", "r²SCAN+rVV10 relaxation in VASP, with the learned potential PET-MAD choosing the steps, 9 runs (129 to 133 atoms): 911 to 1,531 s each on 32 vCPUs (AMD EPYC, Intel Xeon).", "r²SCAN+rVV10 single point in VASP, after a rough start in RPBE, 15 runs (129 to 133 atoms): 421 to 859 s each on 32 vCPUs (AMD EPYC, Intel Xeon).", "r²SCAN+rVV10 relaxation of a molecule in VASP, with the learned potential PET-MAD choosing the steps, 2 runs (2 atoms): 56 to 112 s each on 8 vCPUs (AMD EPYC, Intel Xeon).", "r²SCAN+rVV10 single point of a molecule in VASP, after a rough start in RPBE, 2 runs (2 atoms): 72 to 94 s each on 8 vCPUs (AMD EPYC, Intel Xeon).", "r²SCAN+rVV10 search for saddles and their ends in VASP, with the learned potential PET-MAD choosing the steps (133 atoms): 24,437 s on 32 vCPUs (AMD EPYC).", "search for the lowest product with the learned potential PET-MAD and D3(BJ), 2 runs (131 to 133 atoms): 505 to 678 s each on 16 vCPUs (AMD EPYC).", "first guesses at the step's saddles with the learned potential PET-MAD and D3(BJ) (131 atoms): 684 s on 16 vCPUs (AMD EPYC).", "relaxations with a learned potential, and not DFT (131 atoms): 70 s on one shared H100.", "checks of the proposed structures with the learned potential PET-MAD and D3(BJ) (131 atoms): 28 s on 8 vCPUs (AMD EPYC).", "r²SCAN+rVV10 relaxation in VASP, by BFGS steps (131 atoms): 3,546 s on 32 vCPUs (AMD EPYC).", "rev-vdW-DF2 single point in VASP, after a rough start in RPBE, 7 runs (129 to 133 atoms): 438 to 655 s each on 16 vCPUs (AMD EPYC, Intel Xeon).", "RPBE single point in VASP, after a rough start in RPBE, 7 runs (129 to 133 atoms): 379 to 620 s each on 16 vCPUs (AMD EPYC, Intel Xeon).", "HSE06-D3(BJ) single point in VASP, after a rough start in RPBE, 7 runs (129 to 133 atoms): 1,550 to 2,841 s each on 32 vCPUs (AMD EPYC, Intel Xeon).", "rev-vdW-DF2 single point of a molecule in VASP, after a rough start in RPBE, 2 runs (2 atoms): 28 to 34 s each on 8 vCPUs (AMD EPYC).", "RPBE single point of a molecule in VASP, after a rough start in RPBE, 2 runs (2 atoms): 16 to 20 s each on 8 vCPUs (AMD EPYC).", "HSE06-D3(BJ) single point of a molecule in VASP, after a rough start in RPBE, 2 runs (2 atoms): 24 to 30 s each on 8 vCPUs (AMD EPYC).", "r²SCAN+rVV10 force constants by finite differences in VASP, 6 runs (129 to 133 atoms): 13,461 to 22,391 s each on 32 vCPUs (AMD EPYC, Intel Xeon).", "r²SCAN+rVV10 force constants by finite differences in VASP, 2 runs (2 atoms): 221 to 263 s each on 8 vCPUs (AMD EPYC)."]}